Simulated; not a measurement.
{"series": "Mg through sheets with no defect", "what_changes": "the sheet", "about": "These values are gathered from the members' own records, and the series may have further members that aren't given here. A pair of members is compared in the methods that have both. The methods disagree on it if two put it in opposite orders, each by more than any stated margin, and it's otherwise too close to tell if one is within that margin. Signs are counted likewise. A percentage is null where the mean size is within the margin. Agreement between methods doesn't show that they're right.", "quantities": [{"quantity": "the barrier for one neutral atom to pass through, from where it lands on the upper face (0 where it falls into the opening; a low one can hide a deep trap, as it leaves out the energy to get away), in eV", "methods_and_checks": ["Plane-wave PAW DFT in our DFT code, on a neutral, free-standing sheet. r²SCAN+rVV10 (in TaS₂ and NbS₂, rev-vdW-DF2) relaxed the minima and paths, which the learned potential PET-MAD-S 1.6 proposed, and the other functionals are single points at its structures. The barriers are unchecked, as we found no measured one for a metal's passage through a known opening. Against related measurements, mostly on supported sheets or bulk crystals, r²SCAN+rVV10 missed two of our marks. Taking a top under the free atom's energy plus 0.3 eV as passable, it gave 4 of 5 reported outcomes (3 of them inferred with DFT's help), but not the only one that was blocked, Au at bilayer silica. For K on graphene it gave a binding 46% (0.46 eV) stronger, and a height just over 7% lower, than those on graphite, against marks of 25% and 7%. It met our marks on 6 bond lengths in graphene's holes (1.2% off on average; 4 are EXAFS fits of N-doped carbon powders) and on adatoms' sites and magnetism (5 of 6 right, but not Co's site). The search can miss a lower path or minimum. A second one, with other random starts and twice the effort, moved 5 of 58 random cases' barriers by over 0.1 eV: one down by 0.4 eV (53%), and four up by 8 to 14%. Another learned potential led DFT to a barrier over 0.1 eV lower in 2 of 27 (by 4 to 5%), and to such a deeper minimum in 1 of 28 (by 7% of its binding). Cells about twice as large moved 10 barriers by 0.05 eV on average (1.5% of their mean, but 45% of the smallest), and their binding energies by up to 7%, though the cases that depend most on the k-mesh weren't among them. In 4 cases VASP, on the same structures, differed by up to 0.02 eV in the barrier (at most 8%) and up to 0.13 eV in the binding energy (29% of that one)."], "members": [{"member": "graphene", "r²SCAN+rVV10": 10.17, "HSE06+rVV10": 10.87, "rev-vdW-DF2": 10.05, "RPBE": 9.89}, {"member": "hexagonal bilayer SiO₂", "r²SCAN+rVV10": 1.32, "HSE06+rVV10": 1.33, "rev-vdW-DF2": 1.32, "RPBE": 1.79}, {"member": "monolayer 1H-MoSe₂", "note": "In r²SCAN+rVV10 the cell's moment is 0 μB at the upper landing and 2 at the top, so the barrier assumes that the spin changes freely on the way. At the top an electronic state lies 0.11 eV under the one that the band followed. Its energy is given, though the structure isn't that state's own saddle.", "r²SCAN+rVV10": 3.23, "HSE06+rVV10": 2.9, "rev-vdW-DF2": 3.63, "RPBE": 3.7}, {"member": "monolayer 1H-MoTe₂", "r²SCAN+rVV10": 1.89, "HSE06+rVV10": 1.74, "rev-vdW-DF2": 2.42, "RPBE": 2.4}, {"member": "monolayer 1H-NbS₂", "rev-vdW-DF2": 4.11, "r²SCAN+rVV10": 4.41, "RPBE": 3.81}, {"member": "monolayer 1H-TaS₂", "rev-vdW-DF2": 4.23, "r²SCAN+rVV10": 4.47, "RPBE": 3.98}, {"member": "monolayer 1H-WSe₂", "r²SCAN+rVV10": 3.72, "HSE06+rVV10": 3.74, "rev-vdW-DF2": 4.26, "RPBE": 4.41}, {"member": "monolayer 1T-HfSe₂", "note": "The finer k-mesh moved r²SCAN+rVV10's binding energy from 1.57 to 1.30 eV, so it probably depends on the cell's size too. On that mesh the guest leaves a band partly filled, which at this coverage costs an energy that a lone atom wouldn't pay. The finer k-mesh moved r²SCAN+rVV10's barrier from 2.70 to 3.23 eV, so it probably depends on the cell's size too. On that mesh the guest leaves a band partly filled, which at this coverage costs an energy that a lone atom wouldn't pay.", "r²SCAN+rVV10": 3.23, "HSE06+rVV10": 3.14, "rev-vdW-DF2": 2.76, "RPBE": 2.61}, {"member": "monolayer 1T-HfS₂", "note": "The finer k-mesh moved r²SCAN+rVV10's binding energy from 1.71 to 1.48 eV, so it probably depends on the cell's size too. On that mesh the guest leaves a band partly filled, which at this coverage costs an energy that a lone atom wouldn't pay. The finer k-mesh moved r²SCAN+rVV10's barrier from 3.69 to 4.07 eV, so it probably depends on the cell's size too. On that mesh the guest leaves a band partly filled, which at this coverage costs an energy that a lone atom wouldn't pay.", "r²SCAN+rVV10": 4.07, "HSE06+rVV10": 4.01, "rev-vdW-DF2": 3.68, "RPBE": 3.55}, {"member": "monolayer 1T-PtSe₂", "note": "A trap lies on the path, out of which the atom has to climb about 1.9 eV in r²SCAN+rVV10, more than the barrier from above. The finer k-mesh moved r²SCAN+rVV10's binding energy from 2.14 to 1.88 eV, so it probably depends on the cell's size too. The finer k-mesh moved r²SCAN+rVV10's barrier from 1.25 to 1.00 eV, so it probably depends on the cell's size too.", "r²SCAN+rVV10": 1.0, "HSE06+rVV10": 1.01, "rev-vdW-DF2": 1.07, "RPBE": 1.02}, {"member": "monolayer 1T-SnS₂", "note": "The finer k-mesh moved r²SCAN+rVV10's barrier from 2.97 to 3.43 eV, so it probably depends on the cell's size too.", "r²SCAN+rVV10": 3.43, "HSE06+rVV10": 3.53, "rev-vdW-DF2": 2.88}, {"member": "monolayer 1T-TiS₂", "r²SCAN+rVV10": 3.04, "HSE06+rVV10": 2.8, "rev-vdW-DF2": 2.85, "RPBE": 2.62}, {"member": "monolayer 1T-ZrS₂", "note": "The finer k-mesh moved r²SCAN+rVV10's binding energy from 2.25 to 2.00 eV, so it probably depends on the cell's size too. On that mesh the guest leaves a band partly filled, which at this coverage costs an energy that a lone atom wouldn't pay. The finer k-mesh moved r²SCAN+rVV10's barrier from 3.38 to 3.71 eV, so it probably depends on the cell's size too. On that mesh the guest leaves a band partly filled, which at this coverage costs an energy that a lone atom wouldn't pay.", "r²SCAN+rVV10": 3.71, "HSE06+rVV10": 3.58, "rev-vdW-DF2": 3.37, "RPBE": 3.13}, {"member": "monolayer GaS", "note": "The highest hop stays outside the sheet, on one face, so the crossing itself is easier than the barrier.", "r²SCAN+rVV10": 1.25, "HSE06+rVV10": 1.46, "rev-vdW-DF2": 1.45, "RPBE": 1.51}, {"member": "monolayer GaSe", "note": "A trap lies on the path, out of which the atom has to climb about 2.0 eV in r²SCAN+rVV10, more than the barrier from above.", "r²SCAN+rVV10": 1.57, "HSE06+rVV10": 1.71, "rev-vdW-DF2": 1.71, "RPBE": 1.77}, {"member": "monolayer InSe", "note": "A trap lies on the path, out of which the atom has to climb about 1.3 eV in r²SCAN+rVV10, more than the barrier from above. The finer k-mesh moved r²SCAN+rVV10's binding energy from 0.59 to 0.49 eV, so it probably depends on the cell's size too. The finer k-mesh moved r²SCAN+rVV10's barrier from 0.98 to 0.76 eV, so it probably depends on the cell's size too.", "r²SCAN+rVV10": 0.76, "HSE06+rVV10": 0.75, "rev-vdW-DF2": 0.98, "RPBE": 0.97}, {"member": "monolayer h-BN", "r²SCAN+rVV10": 6.58, "HSE06+rVV10": 6.97, "rev-vdW-DF2": 6.8, "RPBE": 6.69}]}, {"quantity": "the atom's binding energy in the deepest minimum that was found at the opening with the sheet's atoms in their places, from the free atom (positive where it binds), in eV", "methods_and_checks": ["Plane-wave PAW DFT in our DFT code, on a neutral, free-standing sheet. r²SCAN+rVV10 (in TaS₂ and NbS₂, rev-vdW-DF2) relaxed the minima and paths, which the learned potential PET-MAD-S 1.6 proposed, and the other functionals are single points at its structures. The barriers are unchecked, as we found no measured one for a metal's passage through a known opening. Against related measurements, mostly on supported sheets or bulk crystals, r²SCAN+rVV10 missed two of our marks. Taking a top under the free atom's energy plus 0.3 eV as passable, it gave 4 of 5 reported outcomes (3 of them inferred with DFT's help), but not the only one that was blocked, Au at bilayer silica. For K on graphene it gave a binding 46% (0.46 eV) stronger, and a height just over 7% lower, than those on graphite, against marks of 25% and 7%. It met our marks on 6 bond lengths in graphene's holes (1.2% off on average; 4 are EXAFS fits of N-doped carbon powders) and on adatoms' sites and magnetism (5 of 6 right, but not Co's site). The search can miss a lower path or minimum. A second one, with other random starts and twice the effort, moved 5 of 58 random cases' barriers by over 0.1 eV: one down by 0.4 eV (53%), and four up by 8 to 14%. Another learned potential led DFT to a barrier over 0.1 eV lower in 2 of 27 (by 4 to 5%), and to such a deeper minimum in 1 of 28 (by 7% of its binding). Cells about twice as large moved 10 barriers by 0.05 eV on average (1.5% of their mean, but 45% of the smallest), and their binding energies by up to 7%, though the cases that depend most on the k-mesh weren't among them. In 4 cases VASP, on the same structures, differed by up to 0.02 eV in the barrier (at most 8%) and up to 0.13 eV in the binding energy (29% of that one)."], "members": [{"member": "graphene", "r²SCAN+rVV10": 0.14, "HSE06+rVV10": 0.17, "rev-vdW-DF2": 0.15, "RPBE": -0.05}, {"member": "hexagonal bilayer SiO₂", "r²SCAN+rVV10": 0.11, "HSE06+rVV10": 0.13, "rev-vdW-DF2": 0.12, "RPBE": -0.05}, {"member": "monolayer 1H-MoSe₂", "note": "At the top an electronic state lies 0.11 eV under the one that the band followed. Its energy is given, though the structure isn't that state's own saddle.", "r²SCAN+rVV10": 0.43, "HSE06+rVV10": 0.39, "rev-vdW-DF2": 0.35, "RPBE": 0.01}, {"member": "monolayer 1H-MoTe₂", "r²SCAN+rVV10": 0.35, "HSE06+rVV10": 0.38, "rev-vdW-DF2": 0.28, "RPBE": 0.01}, {"member": "monolayer 1H-NbS₂", "rev-vdW-DF2": 2.9, "RPBE": 2.44}, {"member": "monolayer 1H-TaS₂", "rev-vdW-DF2": 2.5, "RPBE": 2.05}, {"member": "monolayer 1H-WSe₂", "r²SCAN+rVV10": 0.26, "HSE06+rVV10": 0.3, "rev-vdW-DF2": 0.25, "RPBE": -0.05}, {"member": "monolayer 1T-HfSe₂", "note": "The finer k-mesh moved r²SCAN+rVV10's binding energy from 1.57 to 1.30 eV, so it probably depends on the cell's size too. On that mesh the guest leaves a band partly filled, which at this coverage costs an energy that a lone atom wouldn't pay. The finer k-mesh moved r²SCAN+rVV10's barrier from 2.70 to 3.23 eV, so it probably depends on the cell's size too. On that mesh the guest leaves a band partly filled, which at this coverage costs an energy that a lone atom wouldn't pay.", "r²SCAN+rVV10": 1.3, "HSE06+rVV10": 1.08, "rev-vdW-DF2": 1.09, "RPBE": 0.79}, {"member": "monolayer 1T-HfS₂", "note": "The finer k-mesh moved r²SCAN+rVV10's binding energy from 1.71 to 1.48 eV, so it probably depends on the cell's size too. On that mesh the guest leaves a band partly filled, which at this coverage costs an energy that a lone atom wouldn't pay. The finer k-mesh moved r²SCAN+rVV10's barrier from 3.69 to 4.07 eV, so it probably depends on the cell's size too. On that mesh the guest leaves a band partly filled, which at this coverage costs an energy that a lone atom wouldn't pay.", "r²SCAN+rVV10": 1.48, "HSE06+rVV10": 1.19, "rev-vdW-DF2": 1.27, "RPBE": 0.95}, {"member": "monolayer 1T-PtSe₂", "note": "The finer k-mesh moved r²SCAN+rVV10's binding energy from 2.14 to 1.88 eV, so it probably depends on the cell's size too. The finer k-mesh moved r²SCAN+rVV10's barrier from 1.25 to 1.00 eV, so it probably depends on the cell's size too.", "r²SCAN+rVV10": 1.88, "HSE06+rVV10": 1.57, "rev-vdW-DF2": 1.52, "RPBE": 1.33}, {"member": "monolayer 1T-SnS₂", "note": "The finer k-mesh moved r²SCAN+rVV10's barrier from 2.97 to 3.43 eV, so it probably depends on the cell's size too.", "r²SCAN+rVV10": 2.35, "HSE06+rVV10": 2.16, "rev-vdW-DF2": 2.14, "RPBE": 1.74}, {"member": "monolayer 1T-TiS₂", "r²SCAN+rVV10": 2.85, "HSE06+rVV10": 2.34, "rev-vdW-DF2": 2.43, "RPBE": 2.12}, {"member": "monolayer 1T-ZrS₂", "note": "The finer k-mesh moved r²SCAN+rVV10's binding energy from 2.25 to 2.00 eV, so it probably depends on the cell's size too. On that mesh the guest leaves a band partly filled, which at this coverage costs an energy that a lone atom wouldn't pay. The finer k-mesh moved r²SCAN+rVV10's barrier from 3.38 to 3.71 eV, so it probably depends on the cell's size too. On that mesh the guest leaves a band partly filled, which at this coverage costs an energy that a lone atom wouldn't pay.", "r²SCAN+rVV10": 2.0, "HSE06+rVV10": 1.65, "rev-vdW-DF2": 1.72, "RPBE": 1.46}, {"member": "monolayer GaS", "r²SCAN+rVV10": 0.13, "HSE06+rVV10": 0.18, "rev-vdW-DF2": 0.17, "RPBE": -0.05}, {"member": "monolayer GaSe", "note": "In r²SCAN+rVV10 a minimum with an atom of the sheet out of its place lies 0.39 eV deeper.", "r²SCAN+rVV10": 0.14, "HSE06+rVV10": 0.2, "rev-vdW-DF2": 0.19, "RPBE": -0.07}, {"member": "monolayer InSe", "note": "In r²SCAN+rVV10 a minimum with an atom of the sheet out of its place lies 0.28 eV deeper. The finer k-mesh moved r²SCAN+rVV10's binding energy from 0.59 to 0.49 eV, so it probably depends on the cell's size too. The finer k-mesh moved r²SCAN+rVV10's barrier from 0.98 to 0.76 eV, so it probably depends on the cell's size too.", "r²SCAN+rVV10": 0.49, "HSE06+rVV10": 0.34, "rev-vdW-DF2": 0.27, "RPBE": -0.02}, {"member": "monolayer h-BN", "r²SCAN+rVV10": 0.14, "HSE06+rVV10": 0.16, "rev-vdW-DF2": 0.15, "RPBE": -0.05}]}]}